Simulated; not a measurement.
{"formula": "WB4", "space_group": "P6_3/mmc", "property": "the elastic constants, and the bulk, shear and Young's moduli", "method": {"name": "small strains, starting from the crystal as relaxed in PBE+D3", "program": "our DFT code", "run_in": "PBE+D3", "as_run": ["Our DFT code strained the relaxed crystal, in PBE+D3."], "in_general": "The cell is strained slightly along each independent direction, its atoms are relaxed, and the elastic constants are read from the stresses, in the ground state's own method and magnetic order. The moduli are Hill's means for a dense polycrystal at 0 K. They say how a perfect crystal gives at first, and nothing of when it yields or breaks. Our DFT code, VASP or ABINIT gives the forces and stresses, and our own scripts fit the constants to them. Outside our DFT code they also relax the atoms, and they correct VASP's stress for its cutoff.", "caveats": ["Two compounds called WB₄ have this group. This is the stoichiometric one, made under high pressure, and a model of the usual one, which is about WB₄.₂, is calculated apart."]}, "notes": ["Our DFT code strained the relaxed crystal, in PBE+D3."], "structure": {"cell": {"a": 2.929, "c": 10.946}, "sites": [["W", "2c", "1/3", "2/3", 0.25], ["B", "4f", "1/3", "2/3", 0.0455], ["B", "4f", "1/3", "2/3", 0.6109]], "relaxed_in": "PBE+D3", "starting_structure": "a calculated one from the Open Quantum Materials Database"}, "values": {"bulk_modulus_in_GPa": 309, "shear_modulus_in_GPa": 225, "Young's_modulus_in_GPa": 542}, "notes_on_the_results": {"notes": ["Elastic constants in GPa (atoms relaxed under strains of about 2%, x along a and y in the plane of a and b): C₁₁ = 580, C₁₂ = 130, C₁₃ = 105, C₃₃ = 1010, C₄₄ = 170.", "A polycrystal, by Hill's mean: bulk modulus 309 GPa, shear modulus 225 GPa, Young's modulus 542 GPa, Poisson's ratio 0.21."]}, "run_times": {"this_calculation": ["Our DFT code, PBE+D3 relaxation in a fixed cell for the elastic constants, 4 runs (10 atoms, 3,703 k-points): from 12 s (4 steps) to 76 s (6 steps) on 16 vCPUs, summing to 2.5 min."]}}